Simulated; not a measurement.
{"formula": "LuAgSn", "space_group": "P-62m", "property": "Bader charges", "method": {"name": "r²SCAN, with Bader's analysis of the density", "program": "our DFT code", "known_error": "In our tests on over 100 crystals, our DFT code's and VASP's mean charges of an element differed by 0.01 e in the median, and by about 0.3 e at most, in perchlorates, where our DFT code's match a calculation with all the electrons."}, "notes": ["Sites are numbered by element in the order of the structure's list, and are given only where an element's atoms differ by 0.05 e or more.", "A Bader charge is not an oxidation state: in a salt it's usually smaller, and in an alloy it also counts how the atoms share the space.", "Our own script averages the atoms' charges, and gives any maximum of the density on a bond between two like atoms of a non-metal or metalloid to those atoms.", "Electrons between the atoms, as in an electride, count as an atom's unless the density has a maximum there.", "The values leave out spin–orbit coupling.", "The remaining notes are on the crystal's structure and ground state.", "A real form can lie above another if it is made at high pressure or temperature. DFT can also misrank two forms, as r²SCAN puts rutile above anatase, and hcp Co above bcc."], "structure": {"cell": {"a": 7.272, "c": 4.426}, "sites": [["Lu", "3f", 0.4312, 0, 0], ["Ag", "3g", 0.7535, 0, 0.5], ["Sn", "1a", 0, 0, 0], ["Sn", "2d", "1/3", "2/3", 0.5]], "relaxed_in": "r²SCAN", "starting_structure": "a calculated one from the Materials Project"}, "values": {"mean_charges_e": {"Lu": 1.58, "Ag": -0.55, "Sn": -1.03}, "charges_of_unlike_sites_e": {"Sn1": -0.62, "Sn2": -1.24}, "mean_basin_volumes_Å3": {"Lu": 16.7, "Ag": 22.1, "Sn": 28.7}}, "ground_state": {"method": "r²SCAN", "program": "our DFT code", "energy_above_hull_meV_per_atom": 15, "magnetic_order": "none"}, "notes_on_the_results": {"notes": ["The remaining notes are on the crystal's structure and ground state.", "The crystal lies 15 meV per atom above another structure of this formula, one from the Materials Project in space group P6_3mc."]}, "run_times": {"this_property": ["Our DFT code, r²SCAN single point with Bader charges (9 atoms, 539 k-points): 49 s on 4 vCPUs (AMD EPYC)."]}}